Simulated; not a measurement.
{"formula": "RbLa2C6O6N6Cl", "space_group": "P6_3/m", "property": "electric field gradients and quadrupole couplings", "method": {"name": "r²SCAN", "program": "dft", "known_error": "In our tests on 74 crystals, 83 quadrupole couplings of various elements lay typically 10% from the measured ones, and within 25% four times in five, though small ones can be far off."}, "notes": ["The gradients are for atoms at rest. Vzz is the tensor's principal value of largest size. A coupling is the size of eQVzz/h, for the isotope's tabulated quadrupole moment Q (Stone, IAEA, INDC(NDS)-0833, 2021).", "The remaining notes are on the crystal's structure and ground state.", "The gap in r²SCAN is typically 20 to 30% too narrow, by our tests."], "caution": "Some of these results are doubtful; see the notes after them.", "structure": {"cell": {"a": 6.788, "c": 14.672}, "sites": [["Rb", "2c", "1/3", "2/3", 0.25], ["La", "4f", "1/3", "2/3", 0.5517], ["C", "12i", 0.0456, 0.2131, 0.0958], ["O", "12i", 0.0807, 0.4158, 0.0834], ["N", "12i", 0.0465, 0.2214, 0.5991], ["Cl", "2d", "2/3", "1/3", 0.25]], "relaxed_in": "r²SCAN", "starting_structure": "a calculated one from the Materials Project"}, "values": {"sites": {"Rb": {"Vzz_1e21_V_per_m2": -7.58, "asymmetry": 0.0, "isotope": "87Rb", "quadrupole_coupling_size_MHz": 24.5, "highest_NQR_line_MHz": 12.2}, "La": {"Vzz_1e21_V_per_m2": 3.51, "asymmetry": 0.0, "isotope": "139La", "quadrupole_coupling_size_MHz": 17.5, "highest_NQR_line_MHz": 3.75}, "C": {"Vzz_1e21_V_per_m2": 2.97, "asymmetry": 0.15}, "O": {"Vzz_1e21_V_per_m2": 11.7, "asymmetry": 0.84, "isotope": "17O", "quadrupole_coupling_size_MHz": 7.23, "highest_NQR_line_MHz": 1.96}, "N": {"Vzz_1e21_V_per_m2": 5.21, "asymmetry": 0.95, "isotope": "14N", "quadrupole_coupling_size_MHz": 2.58, "highest_NQR_line_MHz": 2.54}, "Cl": {"Vzz_1e21_V_per_m2": 5.44, "asymmetry": 0.0, "Vzz_axis": "along c (towards a neighbouring La)", "isotope": "35Cl", "quadrupole_coupling_size_MHz": 10.7, "highest_NQR_line_MHz": 5.37}}}, "ground_state": {"method": "r²SCAN", "program": "dft", "energy_above_hull_meV_per_atom": 11, "magnetic_order": "none"}, "notes_on_the_results": {"notes": ["By Löwdin's projections, Cl's p orbital along the axis of Vzz holds 1.75 electrons, and the two across it 1.90 each on average. These counts move charge from anions to cations, so they compare only between sites with like neighbours, and to about 0.03 electron. In our tests an imbalance of under 0.2 electron followed the gradient poorly.", "Where the asymmetry is near 1, Vzz's sign and axis say little."]}, "run_times": {"this_property": ["r²SCAN single point with electric field gradients (44 atoms, 108 k-points): 12 s on 16 vCPUs (AMD EPYC).", "r²SCAN single point (44 atoms, 108 k-points): 22 s on 16 vCPUs (AMD EPYC).", "Together these used 9.1 vCPU-minutes."]}}